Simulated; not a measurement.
{"formula": "C22H24Cl4Cu2N6S2", "space_group": "P-1", "property": "magnetic ground state among collinear orders", "method": {"name": "r²SCAN+rVV10", "program": "dft", "known_error": "On insulators without a U in our tests, it told rightly whether a magnet has a net moment or is an antiferromagnet in 124 of 135, missed measured ordered moments by 0.4 μB on average, and gave an order to 9 of 22 that really have none. Its competing phases and elements may have used any of our builds. Put on one zero, their energies agreed within 0.13 meV per atom in nine of ten, but about one magnetic run in fifty ended in another state."}, "notes": ["The moments are spins alone, and a site's is that within a sphere whose radius is about 0.4 of its atom's shortest bond.", "A label such as N1 counts that element's sites, in the structure's order.", "r²SCAN binds monovalent Cu in halides too weakly against divalent Cu and the metal, by 0.3 to 0.5 eV for each Cu atom in our tests against measurement. So it makes the real CuCl, CuBr and CuI unstable, and halides with less Cu too stable.", "Without a U, the gap in r²SCAN+rVV10 of a compound with moments on an open d shell can be several times too narrow."], "caution": "Some of these results are doubtful; see the notes after them.", "values": {"magnetic_order": "antiferromagnetic", "kind_of_order_is_decided_in_this_method": true, "net_moment_μB_per_formula_unit": 0.0, "site_moments_μB": {"N1": [0.06, -0.06], "N3": [0.05, -0.05], "Cu": [0.6, -0.6], "Cl1": [0.08, -0.08], "Cl2": [0.08, -0.08]}, "list_of_orders": [{"order": "spins opposed in all of the Cu–Cu pairs at 4.40 Å, none at 6.46 Å, all at 6.87 Å and all at 8.43 Å", "energy_meV_per_magnetic_atom": -2.1}, {"order": "spins opposed in all of the Cu–Cu pairs at 4.40 Å, none at 6.46 Å, all at 6.87 Å and none at 8.43 Å", "energy_meV_per_magnetic_atom": -2.0}, {"order": "the ground state's order (spins opposed in all of the Cu–Cu pairs at 4.40 Å, all at 6.46 Å, all at 6.87 Å and all at 8.43 Å)", "energy_meV_per_magnetic_atom": -1.9}, {"order": "spins opposed in all of the Cu–Cu pairs at 4.40 Å, all at 6.46 Å, all at 6.87 Å and none at 8.43 Å", "energy_meV_per_magnetic_atom": -1.9}, {"order": "parallel spins", "energy_meV_per_magnetic_atom": 0}]}, "structure": {"cell": {"a": 7.639, "b": 7.867, "c": 11.87, "alpha": 85.9, "beta": 76.42, "gamma": 71.8}, "sites": [["N", "2i", 0.1183, 0.5, 0.2847], ["N", "2i", 0.2567, 0.8927, 0.5781], ["N", "2i", 0.3149, 0.5517, 0.0606], ["H", "2i", 0.0269, 0.293, 0.2495], ["H", "2i", 0.1317, 0.1042, 0.4137], ["H", "2i", 0.1445, 0.8271, 0.413], ["H", "2i", 0.2815, 0.2245, 0.5433], ["H", "2i", 0.2847, 0.943, 0.0359], ["H", "2i", 0.2736, 0.9301, 0.8353], ["H", "2i", 0.3197, 0.5272, 0.5021], ["H", "2i", 0.338, 0.6967, 0.8075], ["H", "2i", 0.304, 0.3062, 1.017], ["H", "2i", 0.3676, 0.7446, 0.3221], ["H", "2i", 0.444, 0.8843, 0.1302], ["H", "2i", 0.5097, 0.814, 0.7614], ["Cu", "2i", 0.0342, 0.6334, 0.1467], ["C", "2i", 0.0947, 0.3377, 0.3072], ["C", "2i", 0.153, 0.234, 0.3983], ["C", "2i", 0.1992, 0.5659, 0.3526], ["C", "2i", 0.2366, 0.3008, 0.47], ["C", "2i", 0.2193, 0.7507, 0.3334], ["C", "2i", 0.2594, 0.4684, 0.4468], ["C", "2i", 0.3046, 0.8618, 0.6646], ["C", "2i", 0.3352, 0.8468, 0.1015], ["C", "2i", 0.3608, 0.823, 0.7738], ["C", "2i", 0.3935, 0.3916, 0.0101], ["C", "2i", 0.4189, 0.6627, 0.051], ["S", "2i", 0.1269, 0.8822, 0.2174], ["Cl", "2i", 0.0261, 0.2362, 0.0226], ["Cl", "2i", 0.2723, 0.3409, 0.7675]], "relaxed_in": "r²SCAN+rVV10", "starting_structure": "a measured one from the Crystallography Open Database"}, "ground_state": {"method": "r²SCAN+rVV10", "program": "dft", "energy_above_hull_meV_per_atom": 264}, "notes_on_the_results": {"notes": ["By their coarse meshes of k-points, the list's energies can be several meV off.", "Spins are opposed in all of the Cu–Cu pairs at 4.40 Å. The spins form alternating (001) layers, 3.4 to 8.2 Å apart.", "This is the lowest state found from 17 collinear starts. The list's distances and energies, per Cu, are from rougher runs with fewer k-points, on the structure relaxed from parallel spins. With the two compared states relaxed and with the full k-points, this state lies 2.0 meV per Cu below parallel spins. The order that is lowest in the list has no final run to set against this one, so the pattern of the opposed spins is in doubt. The list leaves out further states, from −1.4 up."]}}